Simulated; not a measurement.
{"series": "Guests in TaSi₂, on the Si site", "what_changes": "the guest", "about": "These values are gathered from the members' own records, and the series may have further members that aren't given here. A pair of members is compared in the methods that have both. The methods disagree on it if two put it in opposite orders, each by more than any stated margin, and it's otherwise too close to tell if one is within that margin. Signs are counted likewise. A percentage is null where the mean size is within the margin. Agreement between methods doesn't show that they're right.", "quantities": [{"quantity": "the solution energy from the guest's element, with the replaced atom going to its own pure element, in eV", "methods_and_checks": ["Calculated in the DFT code at 0 K, at r²SCAN's structures, which began from a learned potential's search. The other methods are single points. These solution energies haven't been checked against measurements."], "members": [{"member": "Li", "r²SCAN": 0.82, "PBEsol": 1.06, "RPBE": 0.74, "optB86b-vdW": 0.77}, {"member": "Be", "r²SCAN": 0.43, "PBEsol": 0.65, "RPBE": 0.37, "optB86b-vdW": 0.44}, {"member": "Na", "r²SCAN": 3.08, "PBEsol": 3.39, "RPBE": 3.12, "optB86b-vdW": 2.96}, {"member": "Mg", "r²SCAN": 1.25, "PBEsol": 1.5, "RPBE": 1.22, "optB86b-vdW": 1.19}, {"member": "K", "r²SCAN": 6.73, "PBEsol": 6.64, "RPBE": 6.68, "optB86b-vdW": 6.13}, {"member": "Ca", "r²SCAN": 3.58, "PBEsol": 3.6, "RPBE": 3.5, "optB86b-vdW": 3.13}, {"member": "Sc", "r²SCAN": 1.32, "PBEsol": 1.5, "RPBE": 1.32, "optB86b-vdW": 1.16}, {"member": "Ti", "r²SCAN": 0.86, "PBEsol": 1.1, "RPBE": 0.88, "optB86b-vdW": 0.84}, {"member": "V", "r²SCAN": 1.29, "PBEsol": 1.55, "RPBE": 1.25, "optB86b-vdW": 1.31}, {"member": "Cr", "r²SCAN": 1.56, "PBEsol": 2.01, "RPBE": 1.54, "optB86b-vdW": 1.73}, {"member": "Mn", "r²SCAN": 0.83, "PBEsol": 1.42, "RPBE": 0.93, "optB86b-vdW": 1.13}, {"member": "Fe", "r²SCAN": 1.14, "PBEsol": 1.36, "RPBE": 1.02, "optB86b-vdW": 1.14}, {"member": "Co", "r²SCAN": 1.0, "PBEsol": 1.05, "RPBE": 0.81, "optB86b-vdW": 0.86}, {"member": "Ni", "r²SCAN": 0.48, "PBEsol": 0.57, "RPBE": 0.31, "optB86b-vdW": 0.37}, {"member": "Cu", "r²SCAN": 0.76, "PBEsol": 0.92, "RPBE": 0.68, "optB86b-vdW": 0.72}, {"member": "Zn", "r²SCAN": 0.62, "PBEsol": 0.81, "RPBE": 0.65, "optB86b-vdW": 0.63}, {"member": "Ga", "r²SCAN": 0.3, "PBEsol": 0.45, "RPBE": 0.38, "optB86b-vdW": 0.33}, {"member": "Ge", "r²SCAN": 0.51, "PBEsol": 0.5, "RPBE": 0.53, "optB86b-vdW": 0.43}, {"member": "Y", "r²SCAN": 3.2, "PBEsol": 3.21, "RPBE": 3.01, "optB86b-vdW": 2.81}, {"member": "Zr", "r²SCAN": 2.03, "PBEsol": 2.16, "RPBE": 1.91, "optB86b-vdW": 1.85}, {"member": "Nb", "r²SCAN": 2.04, "PBEsol": 2.22, "RPBE": 1.92, "optB86b-vdW": 1.96}, {"member": "Mo", "r²SCAN": 2.35, "PBEsol": 2.46, "RPBE": 2.15, "optB86b-vdW": 2.22}, {"member": "Ru", "r²SCAN": 1.5, "PBEsol": 1.64, "RPBE": 1.3, "optB86b-vdW": 1.42}, {"member": "Rh", "r²SCAN": 0.68, "PBEsol": 0.82, "RPBE": 0.52, "optB86b-vdW": 0.62}, {"member": "Pd", "r²SCAN": 0.72, "PBEsol": 0.76, "RPBE": 0.57, "optB86b-vdW": 0.59}, {"member": "Ag", "r²SCAN": 2.02, "PBEsol": 1.97, "RPBE": 1.87, "optB86b-vdW": 1.8}, {"member": "Cd", "r²SCAN": 2.14, "PBEsol": 2.18, "RPBE": 2.14, "optB86b-vdW": 1.99}, {"member": "In", "r²SCAN": 1.87, "PBEsol": 2.0, "RPBE": 2.01, "optB86b-vdW": 1.86}, {"member": "Sn", "r²SCAN": 1.72, "PBEsol": 1.8, "RPBE": 1.77, "optB86b-vdW": 1.68}, {"member": "Sb", "r²SCAN": 1.95, "PBEsol": 1.9, "RPBE": 1.93, "optB86b-vdW": 1.84}, {"member": "La", "r²SCAN": 5.26, "PBEsol": 5.03, "RPBE": 4.87, "optB86b-vdW": 4.68}, {"member": "Hf", "r²SCAN": 1.78, "PBEsol": 1.95, "RPBE": 1.74, "optB86b-vdW": 1.67}, {"member": "W", "r²SCAN": 2.64, "PBEsol": 2.72, "RPBE": 2.44, "optB86b-vdW": 2.49}, {"member": "Re", "r²SCAN": 2.35, "PBEsol": 2.46, "RPBE": 2.16, "optB86b-vdW": 2.24}, {"member": "Os", "r²SCAN": 1.99, "PBEsol": 2.12, "RPBE": 1.79, "optB86b-vdW": 1.89}, {"member": "Ir", "r²SCAN": 0.93, "PBEsol": 1.1, "RPBE": 0.77, "optB86b-vdW": 0.88}, {"member": "Pt", "r²SCAN": 0.46, "PBEsol": 0.58, "RPBE": 0.33, "optB86b-vdW": 0.39}, {"member": "Au", "r²SCAN": 1.53, "PBEsol": 1.5, "RPBE": 1.37, "optB86b-vdW": 1.35}, {"member": "Bi", "r²SCAN": 3.55, "PBEsol": 3.39, "RPBE": 3.46, "optB86b-vdW": 3.28}], "agreement": {"margin": 0.05, "PBEsol against r²SCAN": {"on_each_member's_sign": {"agree": 39, "disagree": 0}, "on_each_pair's_order": {"agree": 688, "disagree": 9, "too_close_to_tell": 44}, "mean_difference": 0.123, "mean_absolute_difference_as_percent_of_the_mean_size": 8.7, "mean_absolute_difference_in_changes_between_members_as_percent_of_their_mean_size": 11.9}, "RPBE against r²SCAN": {"on_each_member's_sign": {"agree": 39, "disagree": 0}, "on_each_pair's_order": {"agree": 687, "disagree": 14, "too_close_to_tell": 40}, "mean_difference": -0.0849, "mean_absolute_difference_as_percent_of_the_mean_size": 6.2, "mean_absolute_difference_in_changes_between_members_as_percent_of_their_mean_size": 8.8}, "optB86b-vdW against r²SCAN": {"on_each_member's_sign": {"agree": 39, "disagree": 0}, "on_each_pair's_order": {"agree": 691, "disagree": 5, "too_close_to_tell": 45}, "mean_difference": -0.115, "mean_absolute_difference_as_percent_of_the_mean_size": 8.0, "mean_absolute_difference_in_changes_between_members_as_percent_of_their_mean_size": 12.5}}}, {"quantity": "the migration barrier of the guest and a vacancy as a pair, along the easiest direction, in eV", "methods_and_checks": ["Calculated in the DFT code at 0 K, at r²SCAN's structures, which began from a learned potential's search. The other methods are single points. In compounds, activation energies were on average 51% off the measured ones, and 9 of 10 were too high. That misses our mark for the values."], "members": [{"member": "Li", "note": "Its own record lists a doubt.", "r²SCAN": 0.7, "PBEsol": 0.7, "RPBE": 0.63, "optB86b-vdW": 0.59}, {"member": "Be", "r²SCAN": 0.94, "PBEsol": 0.91, "RPBE": 0.85, "optB86b-vdW": 0.85}, {"member": "Na", "r²SCAN": 1.54, "PBEsol": 1.42, "RPBE": 1.36, "optB86b-vdW": 1.29}, {"member": "Mg", "r²SCAN": 1.03, "PBEsol": 0.98, "RPBE": 0.91, "optB86b-vdW": 0.88}, {"member": "Si (the host's own)", "r²SCAN": 0.68, "PBEsol": 0.69, "RPBE": 0.67, "optB86b-vdW": 0.68}, {"member": "K", "r²SCAN": 2.64, "PBEsol": 2.6, "RPBE": 2.45, "optB86b-vdW": 2.47}, {"member": "Ca", "r²SCAN": 2.08, "PBEsol": 2.08, "RPBE": 1.95, "optB86b-vdW": 1.94}, {"member": "Co", "r²SCAN": 0.76, "PBEsol": 0.96, "RPBE": 0.81, "optB86b-vdW": 0.9}, {"member": "Ni", "r²SCAN": 1.02, "PBEsol": 1.09, "RPBE": 0.98, "optB86b-vdW": 1.04}, {"member": "Cu", "r²SCAN": 1.04, "PBEsol": 1.06, "RPBE": 0.96, "optB86b-vdW": 0.98}, {"member": "Zn", "r²SCAN": 0.81, "PBEsol": 0.81, "RPBE": 0.73, "optB86b-vdW": 0.73}, {"member": "Ga", "r²SCAN": 0.74, "PBEsol": 0.75, "RPBE": 0.74, "optB86b-vdW": 0.73}, {"member": "Ge", "r²SCAN": 0.86, "PBEsol": 0.87, "RPBE": 0.85, "optB86b-vdW": 0.85}, {"member": "Rh", "r²SCAN": 1.12, "PBEsol": 0.94, "RPBE": 0.88, "optB86b-vdW": 0.84}, {"member": "Pd", "r²SCAN": 0.82, "PBEsol": 0.72, "RPBE": 0.68, "optB86b-vdW": 0.66}, {"member": "Ag", "r²SCAN": 1.01, "PBEsol": 0.89, "RPBE": 0.86, "optB86b-vdW": 0.82}, {"member": "Cd", "r²SCAN": 0.98, "PBEsol": 0.96, "RPBE": 0.95, "optB86b-vdW": 0.93}, {"member": "In", "r²SCAN": 1.01, "PBEsol": 0.98, "RPBE": 0.92, "optB86b-vdW": 0.9}, {"member": "Sn", "r²SCAN": 1.06, "PBEsol": 1.02, "RPBE": 0.97, "optB86b-vdW": 0.93}, {"member": "Sb", "r²SCAN": 1.26, "PBEsol": 1.26, "RPBE": 1.19, "optB86b-vdW": 1.16}, {"member": "La", "r²SCAN": 2.98, "PBEsol": 2.93, "RPBE": 2.86, "optB86b-vdW": 2.86}, {"member": "Ir", "r²SCAN": 1.15, "PBEsol": 0.97, "RPBE": 0.94, "optB86b-vdW": 0.93}, {"member": "Pt", "r²SCAN": 0.95, "PBEsol": 0.88, "RPBE": 0.82, "optB86b-vdW": 0.82}, {"member": "Au", "r²SCAN": 0.95, "PBEsol": 0.89, "RPBE": 0.83, "optB86b-vdW": 0.86}, {"member": "Bi", "r²SCAN": 1.48, "PBEsol": 1.49, "RPBE": 1.41, "optB86b-vdW": 1.42}], "agreement": {"margin": 0.05, "PBEsol against r²SCAN": {"on_each_member's_sign": {"agree": 25, "disagree": 0}, "on_each_pair's_order": {"agree": 230, "disagree": 11, "too_close_to_tell": 59}, "mean_difference": -0.0304, "mean_absolute_difference_as_percent_of_the_mean_size": 4.8, "mean_absolute_difference_in_changes_between_members_as_percent_of_their_mean_size": 15.3}, "RPBE against r²SCAN": {"on_each_member's_sign": {"agree": 25, "disagree": 0}, "on_each_pair's_order": {"agree": 231, "disagree": 6, "too_close_to_tell": 63}, "mean_difference": -0.0964, "mean_absolute_difference_as_percent_of_the_mean_size": 8.5, "mean_absolute_difference_in_changes_between_members_as_percent_of_their_mean_size": 14.6}, "optB86b-vdW against r²SCAN": {"on_each_member's_sign": {"agree": 25, "disagree": 0}, "on_each_pair's_order": {"agree": 217, "disagree": 12, "too_close_to_tell": 71}, "mean_difference": -0.102, "mean_absolute_difference_as_percent_of_the_mean_size": 9.7, "mean_absolute_difference_in_changes_between_members_as_percent_of_their_mean_size": 18.7}}}, {"quantity": "the activation energy at a fixed concentration of vacancies, in eV", "methods_and_checks": ["Calculated in the DFT code at 0 K, at r²SCAN's structures, which began from a learned potential's search. The other methods are single points. In compounds, activation energies were on average 51% off the measured ones, and 9 of 10 were too high. That misses our mark for the values."], "members": [{"member": "Li", "note": "Its own record lists a doubt.", "r²SCAN": 0.82, "PBEsol": 0.82, "RPBE": 0.76, "optB86b-vdW": 0.72}, {"member": "Be", "r²SCAN": 1.03, "PBEsol": 0.99, "RPBE": 0.94, "optB86b-vdW": 0.94}, {"member": "Na", "r²SCAN": 0.97, "PBEsol": 0.9, "RPBE": 0.86, "optB86b-vdW": 0.83}, {"member": "Mg", "r²SCAN": 0.95, "PBEsol": 0.89, "RPBE": 0.84, "optB86b-vdW": 0.81}, {"member": "K", "r²SCAN": 0.46, "PBEsol": 0.6, "RPBE": 0.56, "optB86b-vdW": 0.59}, {"member": "Ca", "r²SCAN": 0.61, "PBEsol": 0.63, "RPBE": 0.61, "optB86b-vdW": 0.62}, {"member": "Co", "r²SCAN": 0.77, "PBEsol": 1.02, "RPBE": 0.87, "optB86b-vdW": 0.95}, {"member": "Ni", "r²SCAN": 1.16, "PBEsol": 1.23, "RPBE": 1.12, "optB86b-vdW": 1.18}, {"member": "Cu", "r²SCAN": 1.17, "PBEsol": 1.17, "RPBE": 1.07, "optB86b-vdW": 1.1}, {"member": "Zn", "r²SCAN": 0.88, "PBEsol": 0.87, "RPBE": 0.8, "optB86b-vdW": 0.79}, {"member": "Ga", "r²SCAN": 0.73, "PBEsol": 0.75, "RPBE": 0.72, "optB86b-vdW": 0.73}, {"member": "Ge", "r²SCAN": 0.68, "PBEsol": 0.69, "RPBE": 0.67, "optB86b-vdW": 0.67}, {"member": "Rh", "r²SCAN": 0.69, "PBEsol": 0.7, "RPBE": 0.64, "optB86b-vdW": 0.61}, {"member": "Pd", "r²SCAN": 0.82, "PBEsol": 0.8, "RPBE": 0.74, "optB86b-vdW": 0.73}, {"member": "Ag", "r²SCAN": 0.92, "PBEsol": 0.87, "RPBE": 0.81, "optB86b-vdW": 0.79}, {"member": "Cd", "r²SCAN": 0.81, "PBEsol": 0.82, "RPBE": 0.79, "optB86b-vdW": 0.8}, {"member": "In", "r²SCAN": 0.77, "PBEsol": 0.74, "RPBE": 0.67, "optB86b-vdW": 0.67}, {"member": "Sn", "r²SCAN": 0.62, "PBEsol": 0.59, "RPBE": 0.54, "optB86b-vdW": 0.51}, {"member": "Sb", "r²SCAN": 0.53, "PBEsol": 0.56, "RPBE": 0.51, "optB86b-vdW": 0.47}, {"member": "La", "r²SCAN": -0.09, "PBEsol": 0.03, "RPBE": 0.05, "optB86b-vdW": 0.05}, {"member": "Ir", "r²SCAN": 0.62, "PBEsol": 0.66, "RPBE": 0.64, "optB86b-vdW": 0.63}, {"member": "Pt", "r²SCAN": 0.81, "PBEsol": 0.93, "RPBE": 0.85, "optB86b-vdW": 0.86}, {"member": "Au", "r²SCAN": 0.85, "PBEsol": 0.86, "RPBE": 0.77, "optB86b-vdW": 0.81}, {"member": "Bi", "r²SCAN": 0.48, "PBEsol": 0.53, "RPBE": 0.47, "optB86b-vdW": 0.48}], "agreement": {"margin": 0.05, "PBEsol against r²SCAN": {"on_each_member's_sign": {"agree": 23, "disagree": 0, "too_close_to_tell": 1}, "on_each_pair's_order": {"agree": 213, "disagree": 7, "too_close_to_tell": 56}, "mean_difference": 0.0246, "mean_absolute_difference_as_percent_of_the_mean_size": 6.6, "mean_absolute_difference_in_changes_between_members_as_percent_of_their_mean_size": 27.8}, "RPBE against r²SCAN": {"on_each_member's_sign": {"agree": 23, "disagree": 0, "too_close_to_tell": 1}, "on_each_pair's_order": {"agree": 212, "disagree": 3, "too_close_to_tell": 61}, "mean_difference": -0.0317, "mean_absolute_difference_as_percent_of_the_mean_size": 8.6, "mean_absolute_difference_in_changes_between_members_as_percent_of_their_mean_size": 28.5}, "optB86b-vdW against r²SCAN": {"on_each_member's_sign": {"agree": 23, "disagree": 0, "too_close_to_tell": 1}, "on_each_pair's_order": {"agree": 205, "disagree": 9, "too_close_to_tell": 62}, "mean_difference": -0.03, "mean_absolute_difference_as_percent_of_the_mean_size": 9.9, "mean_absolute_difference_in_changes_between_members_as_percent_of_their_mean_size": 35.6}}}, {"quantity": "the binding energy of the lowest pair of the guest and a vacancy, positive where they attract, in eV", "methods_and_checks": ["Calculated in the DFT code at 0 K, at r²SCAN's structures, which began from a learned potential's search. The other methods are single points. In compounds, activation energies were on average 51% off the measured ones, and 9 of 10 were too high. That misses our mark for the values."], "members": [{"member": "Li", "note": "Its own record lists a doubt.", "r²SCAN": -0.12, "PBEsol": -0.12, "RPBE": -0.13, "optB86b-vdW": -0.13}, {"member": "Be", "r²SCAN": -0.09, "PBEsol": -0.08, "RPBE": -0.09, "optB86b-vdW": -0.09}, {"member": "Na", "r²SCAN": 0.58, "PBEsol": 0.52, "RPBE": 0.5, "optB86b-vdW": 0.46}, {"member": "Mg", "r²SCAN": 0.08, "PBEsol": 0.09, "RPBE": 0.07, "optB86b-vdW": 0.07}, {"member": "K", "r²SCAN": 2.17, "PBEsol": 2.0, "RPBE": 1.89, "optB86b-vdW": 1.88}, {"member": "Ca", "r²SCAN": 1.47, "PBEsol": 1.44, "RPBE": 1.34, "optB86b-vdW": 1.32}, {"member": "Co", "r²SCAN": -0.01, "PBEsol": -0.06, "RPBE": -0.06, "optB86b-vdW": -0.05}, {"member": "Ni", "r²SCAN": -0.14, "PBEsol": -0.14, "RPBE": -0.14, "optB86b-vdW": -0.14}, {"member": "Cu", "r²SCAN": -0.12, "PBEsol": -0.11, "RPBE": -0.11, "optB86b-vdW": -0.12}, {"member": "Zn", "r²SCAN": -0.07, "PBEsol": -0.06, "RPBE": -0.07, "optB86b-vdW": -0.07}, {"member": "Ga", "r²SCAN": 0.0, "PBEsol": 0.01, "RPBE": 0.01, "optB86b-vdW": 0.0}, {"member": "Ge", "r²SCAN": 0.18, "PBEsol": 0.18, "RPBE": 0.18, "optB86b-vdW": 0.18}, {"member": "Rh", "r²SCAN": 0.43, "PBEsol": 0.24, "RPBE": 0.24, "optB86b-vdW": 0.23}, {"member": "Pd", "r²SCAN": 0.0, "PBEsol": -0.08, "RPBE": -0.05, "optB86b-vdW": -0.07}, {"member": "Ag", "r²SCAN": 0.09, "PBEsol": 0.02, "RPBE": 0.05, "optB86b-vdW": 0.03}, {"member": "Cd", "r²SCAN": 0.17, "PBEsol": 0.14, "RPBE": 0.15, "optB86b-vdW": 0.13}, {"member": "In", "r²SCAN": 0.24, "PBEsol": 0.25, "RPBE": 0.25, "optB86b-vdW": 0.23}, {"member": "Sn", "r²SCAN": 0.44, "PBEsol": 0.44, "RPBE": 0.43, "optB86b-vdW": 0.42}, {"member": "Sb", "r²SCAN": 0.74, "PBEsol": 0.7, "RPBE": 0.69, "optB86b-vdW": 0.69}, {"member": "La", "r²SCAN": 3.07, "PBEsol": 2.9, "RPBE": 2.81, "optB86b-vdW": 2.81}, {"member": "Ir", "r²SCAN": 0.53, "PBEsol": 0.31, "RPBE": 0.3, "optB86b-vdW": 0.3}, {"member": "Pt", "r²SCAN": 0.14, "PBEsol": -0.05, "RPBE": -0.03, "optB86b-vdW": -0.05}, {"member": "Au", "r²SCAN": 0.11, "PBEsol": 0.03, "RPBE": 0.06, "optB86b-vdW": 0.04}, {"member": "Bi", "r²SCAN": 1.0, "PBEsol": 0.96, "RPBE": 0.94, "optB86b-vdW": 0.93}], "agreement": {"margin": 0.05, "PBEsol against r²SCAN": {"on_each_member's_sign": {"agree": 18, "disagree": 0, "too_close_to_tell": 6}, "on_each_pair's_order": {"agree": 236, "disagree": 3, "too_close_to_tell": 37}, "mean_difference": -0.0567, "mean_absolute_difference_as_percent_of_the_mean_size": 12.3, "mean_absolute_difference_in_changes_between_members_as_percent_of_their_mean_size": 11.0}, "RPBE against r²SCAN": {"on_each_member's_sign": {"agree": 19, "disagree": 0, "too_close_to_tell": 5}, "on_each_pair's_order": {"agree": 239, "disagree": 2, "too_close_to_tell": 35}, "mean_difference": -0.0692, "mean_absolute_difference_as_percent_of_the_mean_size": 14.3, "mean_absolute_difference_in_changes_between_members_as_percent_of_their_mean_size": 12.9}, "optB86b-vdW against r²SCAN": {"on_each_member's_sign": {"agree": 18, "disagree": 0, "too_close_to_tell": 6}, "on_each_pair's_order": {"agree": 236, "disagree": 2, "too_close_to_tell": 38}, "mean_difference": -0.0787, "mean_absolute_difference_as_percent_of_the_mean_size": 15.8, "mean_absolute_difference_in_changes_between_members_as_percent_of_their_mean_size": 13.3}}}]}